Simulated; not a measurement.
{"formula": "Sr2Ru3O8", "space_group": "C2/m", "property": "Raman spectrum", "method": {"name": "harmonic modes at Γ, from force constants by displacements in r²SCAN", "program": "The DFT code, with our own scripts for the modes and their symmetries", "known_error": "In our tests on 11 magnets with a gap, ten of them with a U, half of 62 measured Raman lines were met within 1.2%, and nine in ten within 3.8%."}, "notes": ["Only a few kinds of bond are examined in naming a mode's motion, so it may also stretch others.", "The magnetic order has less symmetry than the atoms, and the modes are averaged over its domains, so any splitting that it causes is left out.", "Scattering by magnons is left out.", "The remaining notes are on the crystal's structure and ground state.", "r²SCAN can choose the wrong magnetic order, or give one to a crystal that really has none."], "caution": "The crystal's structure or ground state is in some doubt; see the notes after the results.", "structure": {"cell": {"a": 11.507, "b": 6.345, "c": 5.272, "beta": 110.9}, "sites": [["Sr", "4i", 0.2804, 0, 0.8296], ["Ru", "2a", 0, 0, 0], ["Ru", "4h", 0, 0.2569, 0.5], ["O", "4i", 0.0929, 0, 0.4059], ["O", "4i", 0.3993, 0, 0.529], ["O", "8j", 0.0982, 0.2154, 0.8869]], "relaxed_in": "r²SCAN", "starting_structure": "a calculated one, made by putting other elements into a structure from the Materials Project or the Crystallography Open Database and relaxing it with the learned potential PET-OMat"}, "values": {"lines_allowed_by_symmetry": 18, "strongest_line_cm-1": null, "strongest_line_percent_of_area": null, "strongest_line_efficiency_1e-9_per_cm_per_sr": null, "total_efficiency_1e-9_per_cm_per_sr": null, "lines": [{"frequency_cm-1": 110, "symmetry": "Bg", "kinetic_energy_and_motion": "O 59%, Ru 36%"}, {"frequency_cm-1": 133, "symmetry": "Bg", "kinetic_energy_and_motion": "Sr 57%, Ru 24%, O 19%"}, {"frequency_cm-1": 140, "symmetry": "Ag", "kinetic_energy_and_motion": "Sr 97%"}, {"frequency_cm-1": 146, "symmetry": "Ag", "kinetic_energy_and_motion": "Sr 98%"}, {"frequency_cm-1": 192, "symmetry": "Bg", "kinetic_energy_and_motion": "Ru 38%, Sr 32%, O 29%"}, {"frequency_cm-1": 236, "symmetry": "Bg", "kinetic_energy_and_motion": "Ru 56%, O 43%"}, {"frequency_cm-1": 251, "symmetry": "Ag", "kinetic_energy_and_motion": "O 96%"}, {"frequency_cm-1": 265, "symmetry": "Bg", "kinetic_energy_and_motion": "O 71%, Ru 24%"}, {"frequency_cm-1": 328, "symmetry": "Ag", "kinetic_energy_and_motion": "Ru 70%, O 28%"}, {"frequency_cm-1": 384, "symmetry": "Ag", "kinetic_energy_and_motion": "O 82%, Ru 18%"}, {"frequency_cm-1": 393, "symmetry": "Bg", "kinetic_energy_and_motion": "O 94%; stretches Ru–O"}, {"frequency_cm-1": 423, "symmetry": "Ag", "kinetic_energy_and_motion": "O 96%; stretches Ru–O"}, {"frequency_cm-1": 502, "symmetry": "Bg", "kinetic_energy_and_motion": "O 89%; stretches Ru–O"}, {"frequency_cm-1": 520, "symmetry": "Bg", "kinetic_energy_and_motion": "O 95%; stretches Ru–O"}, {"frequency_cm-1": 528, "symmetry": "Ag", "kinetic_energy_and_motion": "O 96%; stretches Ru–O"}, {"frequency_cm-1": 547, "symmetry": "Ag", "kinetic_energy_and_motion": "O 99%; stretches Ru–O"}, {"frequency_cm-1": 605, "symmetry": "Ag", "kinetic_energy_and_motion": "O 100%; stretches Ru–O"}, {"frequency_cm-1": 620, "symmetry": "Ag", "kinetic_energy_and_motion": "O 98%; stretches Ru–O"}], "optical_modes_by_where_symmetry_allows_them": {"Raman": "10Ag + 8Bg", "infrared": "7Au + 11Bu"}}, "ground_state": {"method": "r²SCAN", "program": "dft", "energy_above_hull_meV_per_atom": 39, "magnetic_order": "antiferromagnetic"}, "notes_on_the_results": {"notes": ["The lines' areas aren't calculated. The DFT code gives a magnet's only in a GGA, and in PBEsol without a U this one has no gap, or almost none.", "A separate calculation of its harmonic spectrum, by frozen waves, found no imaginary mode at its own wavevectors.", "The remaining notes are on the crystal's structure and ground state.", "Without a U, the gap in r²SCAN of a compound with moments on an open d shell can be several times too narrow.", "The ground state leaves out spin–orbit coupling, which is strong on Ru, and can change or remove the moments, and with them the order and any gap."]}, "run_times": {"this_property": ["r²SCAN finite-difference Γ-point phonons with their ground state (26 atoms, 126 k-points, spin-polarised): 1.9 h on 16 vCPUs (AMD EPYC).", "PBEsol single point (26 atoms, 30 k-points, spin-polarised): 12 s on 16 vCPUs (AMD EPYC).", "Together these used 31 vCPU-hours."]}}